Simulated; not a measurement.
{"formula": "MgMo2O7", "space_group": "P2_1", "property": "lattice thermal conductivity", "of": {"temperature_K": 300}, "method": {"name": "harmonic phonons by finite displacements in r²SCAN", "program": "Our DFT code for the forces and phonopy 4.13 for the interpolation, with our own scripts for the force constants and sums", "known_error": "In our tests of r²SCAN, 11 of 136 crystals with a measured structure had an imaginary mode, and in 7 crystals whose lowest mode was at 20i to 73i cm⁻¹, VASP's lay within 9 cm⁻¹ of it."}, "notes": ["Wavevectors q are in the reciprocal axes of the conventional cell.", "The remaining notes are on the crystal's structure and ground state.", "In a wide-gap oxide of Ti, V, Nb, Ta, Mo or W, the gap in r²SCAN is typically 0 to 15% below the measured edge of absorption, by our tests."], "caution": "Some of these results are doubtful; see the notes after them.", "values": {"conductivity_W_per_m_K": null}, "structure": {"cell": {"a": 6.824, "b": 6.564, "c": 7.281, "beta": 102.82}, "sites": [["Mg", "2a", 0.03, 0, 0.1012], ["Mo", "2a", 0.0915, 0.4927, 0.3444], ["Mo", "2a", 0.4431, 0.4013, 0.7664], ["O", "2a", 0.0199, 0.3087, 0.1625], ["O", "2a", 0.0788, 0.7163, 0.2144], ["O", "2a", 0.0777, 1.0094, 0.5148], ["O", "2a", 0.2562, 0.4794, 0.8806], ["O", "2a", 0.3286, 0.0278, 0.1458], ["O", "2a", 0.342, 0.454, 0.5043], ["O", "2a", 0.4769, 0.1467, 0.7914]], "relaxed_in": "r²SCAN", "starting_structure": "a calculated one from the Alexandria database"}, "ground_state": {"method": "r²SCAN", "program": "our DFT code", "energy_above_hull_meV_per_atom": 100, "magnetic_order": "none"}, "notes_on_the_results": {"notes": ["No conductivity was calculated, since the Boltzmann equation needs every phonon to be real.", "There are imaginary modes at 6 of the 8 wavevectors that were calculated. The lowest calculated mode is 67i cm⁻¹ at q = (1/2, 0, 1/2). It has 75% of its kinetic energy on O and 21% on Mo. O moves furthest. So the crystal would distort at 0 K, unless zero-point motion prevents it. Heat can make such a structure stable, which harmonic phonons can't show.", "The remaining notes are on the crystal's structure and ground state.", "The crystal's relaxation moved far from the starting structure.", "Another structure of this formula, a measured one (COD 2106441) in space group P2_1/c, lies 94 meV per atom below the crystal."]}, "run_times": {"this_property": ["Our DFT code, r²SCAN single point (20 atoms, 48 k-points): 24 s on 4 vCPUs (AMD EPYC).", "Our DFT code, r²SCAN single point, 270 runs: from 7 s (20 atoms, 48 k-points) to 26 s (40 atoms, 24 k-points) on 16 vCPUs (AMD EPYC), summing to 80 min.", "Our DFT code, r²SCAN DFPT permittivity and Born charges with their ground state (20 atoms, 30 k-points, further k-points of its own for the field's response): 17 s on 16 vCPUs (AMD EPYC).", "phonopy, phonon spectrum and thermal properties from given force constants (20 atoms): 6 s on 4 vCPUs (AMD EPYC).", "phonopy, phonon density of states from given force constants (20 atoms): 3 s on 4 vCPUs (AMD EPYC).", "Together these used 22 vCPU-hours."]}}